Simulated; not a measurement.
{"formula": "Sc6RhZn5", "space_group": "Cmmm", "property": "electric field gradients and quadrupole couplings", "method": {"name": "r²SCAN", "program": "dft", "known_error": "In our tests on 74 crystals, 83 quadrupole couplings of various elements lay typically 10% from the measured ones, and within 25% four times in five, though small ones can be far off."}, "notes": ["The gradients are for atoms at rest. Vzz is the tensor's principal value of largest size. A coupling is the size of eQVzz/h, for the isotope's tabulated quadrupole moment Q (Stone, IAEA, INDC(NDS)-0833, 2021). A site's number counts its element's sites in the structure's order."], "caution": "Some of these results are doubtful; see the notes after them.", "values": {"sites": {"Sc1": {"Vzz_1e21_V_per_m2": 1.11, "asymmetry": 0.66, "Vzz_axis": "along b", "isotope": "45Sc", "quadrupole_coupling_size_MHz": 5.89, "highest_NQR_line_MHz": 1.2}, "Sc2": {"Vzz_1e21_V_per_m2": -0.91, "asymmetry": 0.33, "Vzz_axis": "along its bonds to Rh and Zn", "isotope": "45Sc", "quadrupole_coupling_size_MHz": 4.85, "highest_NQR_line_MHz": 1.03}, "Rh": {"Vzz_1e21_V_per_m2": -1.06, "asymmetry": 0.78}, "Zn1": {"Vzz_1e21_V_per_m2": -0.7, "asymmetry": 0.84, "isotope": "67Zn", "quadrupole_coupling_size_MHz": 2.07, "highest_NQR_line_MHz": 0.563}, "Zn2": {"Vzz_1e21_V_per_m2": -0.57, "asymmetry": 0.33, "isotope": "67Zn", "quadrupole_coupling_size_MHz": 1.68, "highest_NQR_line_MHz": 0.494}, "Zn3": {"Vzz_1e21_V_per_m2": null}}}, "structure": {"cell": {"a": 4.663, "b": 13.957, "c": 6.677}, "sites": [["Sc", "4k", 0, 0, 0.2436], ["Sc", "8n", 0, 0.3367, 0.2461], ["Rh", "2b", 0.5, 0, 0], ["Zn", "2c", 0.5, 0, 0.5], ["Zn", "4i", 0, 0.1687, 0], ["Zn", "4j", 0, 0.168, 0.5]], "relaxed_in": "r²SCAN", "starting_structure": "a calculated one from the Alexandria database"}, "ground_state": {"method": "r²SCAN", "program": "dft", "energy_above_hull_meV_per_atom": 0, "magnetic_order": "none"}, "notes_on_the_results": {"notes": ["In 10²¹ V/m², Vzz comes out as −0.23 (asymmetry 0.58) at Zn3. That isn't given as a value, since it changes much with the k-points.", "At Rh, Zn1 and Zn2, a coarser mesh of k-points may change the gradient by up to a quarter, or by 0.04 × 10²¹ V/m² where it is small.", "Where the asymmetry is near 1, Vzz's sign and axis say little."]}, "run_times": {"this_property": ["r²SCAN single point with electric field gradients, 2 runs (12 atoms): 12 s (432 k-points) and 14 s (900 k-points) on 16 vCPUs (AMD EPYC)."]}}